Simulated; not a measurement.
{"formula": "C2HAg2ClN2S2", "space_group": "P2_1/c", "property": "electric field gradients and quadrupole couplings", "method": {"name": "r²SCAN+rVV10", "program": "dft", "known_error": "In our tests on 74 crystals, 83 quadrupole couplings of various elements lay typically 10% from the measured ones, and within 25% four times in five, though small ones can be far off."}, "notes": ["The gradients are for atoms at rest. Vzz is the tensor's principal value of largest size. A coupling is the size of eQVzz/h, for the isotope's tabulated quadrupole moment Q (Stone, IAEA, INDC(NDS)-0833, 2021). A site's number counts its element's sites in the structure's order.", "Our tests had no ²H, and no ¹⁴N in a molecule. Where water or a CH₃, NH₃ or NH₄ group turns, a measured coupling is an average, and can be far smaller.", "The remaining notes are on the crystal's structure and ground state.", "r²SCAN+rVV10 puts Cu's and Ag's filled d levels too high, so such a compound's gap is typically 0.6 to 1.1 eV too narrow, and can close."], "values": {"sites": {"Ag1": {"Vzz_1e21_V_per_m2": -12.2, "asymmetry": 0.29}, "Ag2": {"Vzz_1e21_V_per_m2": -6.34, "asymmetry": 0.65}, "C1": {"Vzz_1e21_V_per_m2": -2.81, "asymmetry": 0.18}, "C2": {"Vzz_1e21_V_per_m2": -1.54, "asymmetry": 0.17}, "N1": {"Vzz_1e21_V_per_m2": 6.67, "asymmetry": 0.64, "isotope": "14N", "quadrupole_coupling_size_MHz": 3.3, "highest_NQR_line_MHz": 3.0}, "N2": {"Vzz_1e21_V_per_m2": -7.75, "asymmetry": 0.6, "isotope": "14N", "quadrupole_coupling_size_MHz": 3.83, "highest_NQR_line_MHz": 3.45}, "H": {"Vzz_1e21_V_per_m2": 2.65, "asymmetry": 0.09, "isotope": "2H", "quadrupole_coupling_size_MHz": 0.183, "highest_NQR_line_MHz": 0.142}, "S1": {"Vzz_1e21_V_per_m2": 15.7, "asymmetry": 0.55, "isotope": "33S", "quadrupole_coupling_size_MHz": 26.3, "highest_NQR_line_MHz": 13.8}, "S2": {"Vzz_1e21_V_per_m2": 19.0, "asymmetry": 0.16, "isotope": "33S", "quadrupole_coupling_size_MHz": 31.8, "highest_NQR_line_MHz": 16.0}, "Cl": {"Vzz_1e21_V_per_m2": -2.63, "asymmetry": 0.29, "Vzz_axis": "at 31° to the line to its nearest atom, an H", "isotope": "35Cl", "quadrupole_coupling_size_MHz": 5.2, "highest_NQR_line_MHz": 2.63}}}, "structure": {"cell": {"a": 3.841, "b": 11.14, "c": 15.342, "beta": 91.96}, "sites": [["Ag", "4e", 0.0733, 0.0128, 0.4048], ["Ag", "4e", 0.386, 0.2117, 0.2266], ["C", "4e", 0.3927, 0.6451, 0.5987], ["C", "4e", 0.4501, 0.219, 0.5147], ["N", "4e", 0.3452, 0.1843, 0.4357], ["N", "4e", 0.4379, 0.2385, 0.8718], ["H", "4e", 0.2986, 0.5748, 0.6408], ["S", "4e", 0.3303, 0.645, 0.4873], ["S", "4e", 0.3868, 0.1407, 0.6091], ["Cl", "4e", 0.1047, 0.5506, 0.2686]], "relaxed_in": "r²SCAN+rVV10", "starting_structure": "a measured one from the Crystallography Open Database"}, "ground_state": {"method": "r²SCAN+rVV10", "program": "dft", "energy_above_hull_meV_per_atom": 254, "magnetic_order": "none"}, "notes_on_the_results": {"notes": ["By Löwdin's projections, Cl's p orbital along the axis of Vzz holds 1.91 electrons, and the two across it 1.88 each on average. These counts move charge from anions to cations, so they compare only between sites with like neighbours, and to about 0.03 electron. In our tests an imbalance of under 0.2 electron followed the gradient poorly."]}, "run_times": {"this_property": ["r²SCAN+rVV10 single point with electric field gradients (40 atoms, 64 k-points): 27 s on 16 vCPUs (AMD EPYC).", "r²SCAN+rVV10 single point (40 atoms, 64 k-points): 38 s on 16 vCPUs (AMD EPYC).", "Together these used 17 vCPU-minutes."]}}